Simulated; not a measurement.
{"formula": "ErAgW2O8", "space_group": "C2/m", "property": "band gap under pressure", "method": {"name": "r²SCAN, from cells of slightly less and more volume with the shape and atoms relaxed, at 0 K", "program": "our DFT code", "known_error": "In our tests of r²SCAN on nine mostly stiff crystals without moments, the gap's dE/d ln V was on average 1.0 eV from the measured one and its dE/dP 7 meV per GPa, though a soft crystal's error per GPa can be many times that; none of those tests used our PAW files with 4f in the core."}, "notes": ["The slopes leave out spin–orbit coupling, which can change them.", "The remaining notes are on the crystal's structure and ground state.", "Er is calculated as trivalent, with its 4f electrons held in the core, so their moment and levels are left out. Its PAW file is pslibrary's, regenerated with an added f projector that was set by agreement with VASP.", "r²SCAN puts Cu's and Ag's filled d levels too high, so such a compound's gap is typically 0.8 to 1.5 eV too narrow, and can close.", "With spin–orbit coupling a gap in r²SCAN is usually too narrow, so it needn't be nearer the real one than the gap without.", "The ground state's values with spin–orbit coupling are our DFT code's without it, plus the changes that VASP finds in r²SCAN, since our DFT code can't add it with our PAW files that hold 4f electrons in the core."], "caution": "Some of these results are doubtful; see the notes after them.", "structure": {"cell": {"a": 9.808, "b": 10.652, "c": 7.18, "beta": 126.99}, "sites": [["Ag", "4i", 0.1818, 0, 0.5169], ["Er", "4g", 0, 0.193, 0], ["W", "4h", 0, 0.3325, 0.5], ["W", "4i", 0.2938, 0, 0.0305], ["O", "4i", 0.0591, 0, 0.8686], ["O", "4i", 0.4774, 0, 0.6617], ["O", "8j", 0.0477, 0.2324, 0.3495], ["O", "8j", 0.1697, 0.3691, 0.088], ["O", "8j", 0.2266, 0.3747, 0.7537]], "relaxed_in": "r²SCAN", "starting_structure": "a measured one from the Crystallography Open Database"}, "values": {"gap_slope_with_pressure_meV_per_GPa": null, "gap_slope_with_log_volume_eV": null, "least_direct_gap_slope_with_log_volume_eV": null, "hydrostatic_bulk_modulus_GPa": 121}, "ground_state": {"method": "r²SCAN", "program": "our DFT code", "energy_above_hull_meV_per_atom": 0, "band_gap_eV": 3.34, "band_gap_with_spin_orbit_eV": 3.22, "magnetic_order_without_4f_moments": "none"}, "notes_on_the_results": {"notes": ["With 2% less and more volume (steps of 0.02 in ln V), and the shape and atoms relaxed, the pressure changes by +2.54 and −2.28 GPa, which is a bulk modulus of 121 GPa. Each 1% of volume changes a by 0.41%, b by 0.34% and c by 0.38%, and the angles too.", "The r²SCAN gap changes by −6 meV when squeezed and by −2 meV when stretched. Those make no single slope. The squeezed side alone gives a dE/d ln V of 0.31 eV and the stretched side −0.11, and neither counts as a result.", "The least direct gap changes by −4 meV when squeezed and by −5 meV when stretched. Those make no single slope. The squeezed side alone gives a dE/d ln V of 0.19 eV and the stretched side −0.24, and neither counts as a result.", "The remaining notes are on the crystal's structure and ground state.", "The ground state's band edges weren't searched for again with spin–orbit coupling, so its gap with that may be too wide."]}, "run_times": {"this_property": ["Our DFT code, r²SCAN relaxation in a fixed cell, 7 runs (24 atoms, 150 k-points): from 18 s (1 step) to 47 s (6 steps) on 16 vCPUs (AMD EPYC), summing to 4.2 min.", "Our DFT code, r²SCAN single point with band energies, 3 runs (24 atoms, 36 k-points, bands at 50 k-points): 12 to 13 s each on 16 vCPUs (AMD EPYC), summing to 38 s.", "Together these used 78 vCPU-minutes."]}}